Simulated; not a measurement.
{"formula": "LaPt3As", "space_group": "P4/nmm", "property": "plasma frequency and Fermi velocity", "method": {"name": "r²SCAN", "program": "The DFT code and BoltzTraP2 26.3.1", "known_error": "In our tests on 28 metals, its plasma frequencies missed the measured ones by 13% in the median and were mostly too high, most of all in the magnets Fe and FeSn, at 1.7 and 2.6 times the measured."}, "notes": ["BoltzTraP2 interpolated the bands from 115 irreducible k-points. The sums over the Fermi surface are at 300 K, without spin–orbit coupling. The plasma frequency is Drude's, unscreened. All electrons are taken to have one mean free path λ, which isn't calculated. Correlations that make electrons heavier are left out."], "values": {"plasma_frequency_eV": 3.7, "rms_fermi_velocity_1e5_m_per_s": 5.28, "resistivity_times_mean_free_path_1e-16_ohm_m2": 19.7, "lowest_plasma_frequency_eV": 3.52, "highest_plasma_frequency_eV": 3.79, "resistivity_times_mean_free_path_along_best_axis_1e-16_ohm_m2": 18.7, "resistivity_times_mean_free_path_along_worst_axis_1e-16_ohm_m2": 22.0}, "structure": {"origin_choice": 2, "cell": {"a": 5.828, "c": 5.694}, "sites": [["La", "2a", 0.75, 0.25, 0], ["Pt", "2c", 0.25, 0.25, 0.1617], ["Pt", "4e", 0, 0, 0.5], ["As", "2c", 0.25, 0.25, 0.7415]], "relaxed_in": "r²SCAN", "starting_structure": "a calculated one, made by putting other elements into a structure from the Materials Project or the Crystallography Open Database and relaxing it with the learned potential PET-OMat"}, "ground_state": {"method": "r²SCAN", "program": "dft", "energy_above_hull_meV_per_atom": 36, "magnetic_order": "none"}, "notes_on_the_results": {"notes": ["The plasma frequency is 3.79 eV in the ab plane and 3.52 along c, with a root mean square of 3.70. On their own k-mesh, these sums have 0.36 states per eV and atom at the Fermi level.", "The resistivity times λ is 18.7 × 10⁻¹⁶ Ω m² in the ab plane and 22.0 along c, with a harmonic mean of 19.7."]}, "run_times": {"this_property": ["r²SCAN single point with band energies (10 atoms, 250 k-points, bands at 48 k-points): 23 s on 4 vCPUs (AMD EPYC).", "r²SCAN single point with band energies, 2 runs (10 atoms, 250 k-points): 14 s (bands at 115 k-points) and 21 s (bands at 320 k-points) on 16 vCPUs (AMD EPYC).", "BoltzTraP2, band interpolation and Boltzmann transport, 2 runs (10 atoms, 5 bands): 3 s (48 irreducible k-points) and 5 s (115 irreducible k-points) on 4 vCPUs (Intel Xeon).", "Together these used 11 vCPU-minutes."]}}